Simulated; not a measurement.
{"formula": "K2NpI2Cl4", "space_group": "C2/m", "property": "effective masses", "method": {"name": "r²SCAN+rVV10 without spin–orbit coupling or phonons, as the bare bands' conductivity masses, averaged over each edge's carriers at 300 K", "program": "The DFT code and BoltzTraP2 26.3.1"}, "notes": ["A carrier's mass is the harmonic mean over directions.", "The distance to the next band is the least at one k-point, among the states within 0.1 eV of the edge.", "The masses are averaged over magnetic domains.", "The moments are held in their order, which a real crystal may have lost at 300 K. Another order, even of nearly the same energy, can halve or double a heavy mass.", "Values are capped at 50 mₑ. A heavier mass is only rough, and the interpolation's noise can make it far too light.", "In reality an actinide's 5f bands are much changed by spin–orbit coupling and by correlation, which are left out, so the figures for any edge that is made of them are only a rough guide.", "The remaining notes are on the crystal's structure and ground state.", "A partly filled 5f shell has several states in r²SCAN, and a calculation can end in one that is up to 0.1 eV per atom above the lowest, with another gap and another ranking of the magnetic orders. An order of the 5f electrons can distort a crystal far more here than it really does: in our tests it strained a cubic one by 3.5%.", "The ground state's moments on neptunium are the spins alone, without the orbital moments that spin–orbit coupling brings. The real moments on neptunium, and their order, may be quite different, or they may vanish.", "r²SCAN puts the filled 5f levels of neptunium too high and the empty ones too low, so the real gap may be much wider than r²SCAN's, as it was by 1.5 to 2 eV in our tests of three dioxides.", "With spin–orbit coupling a gap in r²SCAN+rVV10 is usually too narrow, so it needn't be nearer the real one than the gap without.", "r²SCAN+rVV10 can choose the wrong magnetic order, or give one to a crystal that really has none."], "caution": "Some of these results are doubtful; see the notes after them.", "structure": {"cell": {"a": 13.232, "b": 7.333, "c": 7.783, "beta": 124.66}, "sites": [["K", "4i", 0.2453, 0, 0.7957], ["Np", "2a", 0, 0, 0], ["I", "4i", 0.2649, 0, 0.362], ["Cl", "8j", 0.0537, 0.2473, 0.8243]], "relaxed_in": "r²SCAN+rVV10", "starting_structure": "a calculated one from the Alexandria database"}, "values": {"electron_mass_mₑ": 25, "electron_masses_by_direction_mₑ": {"at 23° from the normal to the ab plane": 13, "along b": 36, "at 3° from [10−1]": "over 50"}, "electron_density_of_states_mass_mₑ": 12, "effective_density_of_conduction_states_at_300_K_per_cm3": 1e+21, "distance_to_the_next_conduction_band_of_its_spin_eV": 0.07, "hole_mass_mₑ": 6.3, "hole_masses_by_direction_mₑ": {"at 19° from the normal to the ab plane": 3.0, "along b": 8.7, "at 19° from a": 31}, "hole_density_of_states_mass_mₑ": 6.0, "effective_density_of_valence_states_at_300_K_per_cm3": 3.7e+20, "distance_to_the_next_valence_band_of_its_spin_eV": 0.0}, "ground_state": {"method": "r²SCAN+rVV10", "program": "dft", "energy_above_hull_meV_per_atom": 38, "magnetic_order": "antiferromagnetic", "kind_of_order_is_decided_in_this_method": false}, "notes_on_the_results": {"notes": ["Electrons: 12.7 mₑ at 23° from the normal to the ab plane, 36.3 along b and 68 at 3° from [10−1], with a harmonic mean of 24.8. Their density-of-states mass, with all bands and valleys, is 11.8 mₑ. At the edge's own wavevector, the next band of its spin lies 0.14 eV higher. Among the states within 0.1 eV of the edge, that vertical distance falls to about 0.07 eV.", "The gap of these bands, 1.61 eV, is well under HSE06's, 2.73, so their edges may be other states than the real ones, or have other shapes.", "The magnetic cell is twice as large as the crystal's primitive cell. That folds the bands, so the next band can be the same one, brought from another wavevector.", "The remaining notes are on the crystal's structure and ground state.", "The crystal's relaxation began in space group I4/mmm with 9 atoms in the primitive cell, and didn't keep that symmetry.", "The magnetic order is undecided, since the lowest states are too close to rank with confidence.", "The gap depends on the order: in r²SCAN+rVV10, though on other k-points, another state, with a net moment of 3.0 μB per formula unit, has a gap that is about 0.1 eV narrower."], "on_the_method": {"known_error": "We have no test on magnets or on bands as narrow as its electrons' and holes', whose masses depend strongly on the functional, and whose real carriers often hop as small polarons."}}, "run_times": {"this_property": ["r²SCAN+rVV10 single point with band energies, 4 runs (18 atoms, 64 k-points, spin-polarised): from 2.8 min (bands at 56 k-points) to 12 min (bands at 307 k-points) on 16 vCPUs (Intel Xeon), summing to 27 min.", "r²SCAN+rVV10 single point with band energies, 2 runs (18 atoms, 64 k-points, spin-polarised): 7.5 min (bands at 1 k-point) and 10 min (bands at 14 k-points) on 4 vCPUs (Intel Xeon).", "BoltzTraP2, band interpolation and Boltzmann transport (18 atoms, 18 bands, 337 irreducible k-points): 9 s on 4 vCPUs (Intel Xeon).", "Together these used 8.5 vCPU-hours."]}}